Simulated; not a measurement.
{"reaction": "InMe2(CH2Ph) → InMe2 + CH2Ph", "what": "Loss of CH2Ph from (benzyl)dimethylindium as a radical, in the gas", "ligands": {"Me": "methyl", "CH2Ph": "benzyl"}, "about": "Each species is calculated as one uncharged molecule in vacuum, in its lowest form found, whatever its form in a real solid, liquid or vapour. Molecules are chosen to fill series, and some have never been made.", "series": ["Loss of CH2Ph from MMe2(CH2Ph) as a radical, in the gas", "Loss of X from InMe2X as a radical, in the gas"], "method": {"program": "The DFT code, in Gaussian basis sets, with all electrons and scalar relativity (X2C).", "structures": "Shapes, conformers and spins were searched with the learned potential OrbMol-v2. The lowest few of each spin were then relaxed in PBE0-D3(BJ), which also gave the harmonic vibrations. That used x2c-TZVPPall on C and H, and the energies' basis on other atoms.", "energies": "Single points on those structures, each with a search for lower electronic states, in x2c-TZVPPall (quadruple zeta from K on) with added diffuse functions, and with no counterpoise correction. Open shells are unrestricted, and so is a singlet where that lowers it. Each species has the spin that is lowest in ωB97M-V, which is the main method. ωB97M(2) is a double hybrid.", "CCSD(T)": "On restricted Hartree–Fock orbitals, in x2c-TZVPPall, plus MP2's change on going to x2c-QZVPPall with added diffuse functions. Hf to Hg instead have cc-pwCVTZ-PP and cc-pwCVQZ-PP, with core potentials. The valence is correlated, with any shells just under it, and the rest is frozen. It isn't extrapolated to a complete basis.", "thermal_terms": "An ideal gas at 1 bar, of rigid rotors with PBE0-D3(BJ)'s unscaled harmonic vibrations. The entropy of modes under about 100 cm⁻¹ is damped by Grimme's formula. Only one conformer counts, so entropies and free energies of floppy molecules are rough. All the methods share these terms, and the spin–orbit shift.", "charges_and_bond_orders": "Intrinsic charges and spin populations come from the DFT code's own form of intrinsic atomic orbitals, and bond orders are Wiberg–Mayer indices in similar orbitals.", "spin_orbit_coupling": "Its shift is that of self-consistent two-component PBE0, in a triple-zeta basis with spin–orbit core potentials on heavy atoms. A light degenerate radical has its first-order lowering instead, and a free F, Cl or Br atom has its hydride's shift plus that lowering (an atom's from the DFT code's built-in PBE atom)."}, "check_against_measurements": "This reaction counts as unchecked, as the check had too few cases like it. On 36 measured main-group bond enthalpies (nearly all to H, halogens or alkyls, and none of them to Ga or In), ωB97M-V is off by a mean of 10 kJ/mol (3.1%), and passes the marks that were set beforehand.", "check_of_the_search": "Of 139 random reactions that were searched again, with 2.5 times the effort and other random starts, 0 of 263 species and 2 of 32 saddles came out over 4 kJ/mol lower. The largest fall in a barrier was 41 kJ/mol (13%). The reaction enthalpies moved by a mean of 0.1 kJ/mol (0.04%). That leaves out 1 whose repeat hadn't ended.", "products_less_reactants": {"enthalpy_at_298_K_kJ_per_mol": {"ωB97M-V": 220.2, "PBE0-D3(BJ)": 207.6, "r²SCAN-D4": 190.7, "ωB97M(2)": 225.0, "CCSD(T)": 221.8}, "agreement": "The 5 values agree on its sign. They span 34 kJ/mol, or 16% of ωB97M-V's.", "its_parts_kJ_per_mol": {"ωB97M-V electronic energy": 231.4, "spin–orbit shift": -0.1, "PBE0-D3(BJ) zero-point energy": -11.1, "heating to 298 K": 0.0}, "PBE0-D3(BJ)_entropy_at_298_K_J_per_mol_K": 177, "ωB97M-V_Gibbs_energy_at_1_bar_kJ_per_mol": {"298 K": 167, "500 K": 128, "700 K": 88}, "D3(BJ)_dispersion's_part_of_PBE0's_value_kJ_per_mol": 12.9}, "the_broken_bond_in_PBE0-D3(BJ)": {"ligand": "CH2Ph", "distances_Å": {"In–C": 2.198}, "bond_order": 0.74, "relaxed_force_constant_N_per_m": 164, "ligand's_intrinsic_charge_e": -0.36, "ligand's_Bader_charge_e": -0.45, "electronic_energy_to_part_the_unrelaxed_fragments_kJ_per_mol": 264, "their_relaxation_afterwards_kJ_per_mol": {"the rest": -3, "the ligand": -43}}, "ceilings_on_the_rate": {"method": "A rough ceiling, as no path was searched: the equilibrium constant, times the rate at which the two products would rejoin if every collision of hard spheres 5 Å across did so, and at most kT/h. A barrier to rejoining, a change of spin or the need to line up makes the real rate lower, perhaps by powers of ten. It's the forward rate alone, in the high-pressure limit, so a small molecule at a reactor's pressure can be far slower, and a surface far faster. The rates aren't checked against measurements, and an error of 10 kJ/mol changes one 8-fold at 300 °C. The methods share their entropies, whose error can be tenfold too, and isn't in the spread.", "200 °C": {"log10_of_the_rate_per_s": {"ωB97M-V": -5.0, "PBE0-D3(BJ)": -3.6, "r²SCAN-D4": -1.7, "ωB97M(2)": -5.5, "CCSD(T)": -5.2}, "spread_across_methods_in_powers_of_ten": 3.8, "in_ωB97M-V": {"set_by": "the products' parting", "ΔH_kJ_per_mol": 219, "log10_of_the_prefactor_of_exp(−ΔH/RT)_per_s": 19.2}}, "300 °C": {"log10_of_the_rate_per_s": {"ωB97M-V": -0.7, "PBE0-D3(BJ)": 0.5, "r²SCAN-D4": 2.0, "ωB97M(2)": -1.1, "CCSD(T)": -0.8}, "spread_across_methods_in_powers_of_ten": 3.1, "in_ωB97M-V": {"set_by": "the products' parting", "ΔH_kJ_per_mol": 218, "log10_of_the_prefactor_of_exp(−ΔH/RT)_per_s": 19.2}}, "400 °C": {"log10_of_the_rate_per_s": {"ωB97M-V": 2.4, "PBE0-D3(BJ)": 3.3, "r²SCAN-D4": 4.7, "ωB97M(2)": 2.0, "CCSD(T)": 2.2}, "spread_across_methods_in_powers_of_ten": 2.7, "in_ωB97M-V": {"set_by": "the products' parting", "ΔH_kJ_per_mol": 217, "log10_of_the_prefactor_of_exp(−ΔH/RT)_per_s": 19.2}}}, "species": [{"species": "InMe2(CH2Ph)", "name": "(benzyl)dimethylindium", "formula": "C9H13In", "spin": "singlet", "starts_relaxed": {"by the learned potential": 32, "by DFT, until clearly higher": 3}, "in_PBE0-D3(BJ)": {"bonds_to_the_centre": [{"ligand": "Me", "count": 2, "distances_Å": {"In–C": 2.159}, "bond_order": 0.85, "relaxed_force_constant_N_per_m": 187, "ligand's_intrinsic_charge_e": -0.32}, {"ligand": "CH2Ph", "count": 1, "distances_Å": {"In–C": 2.198}, "bond_order": 0.74, "relaxed_force_constant_N_per_m": 164, "ligand's_intrinsic_charge_e": -0.36}], "angles_degrees": {"C–In–C": [117, 126]}, "centre's_charge_e": {"intrinsic": 1.0, "Bader": 1.23}, "dipole_moment_D": 1.06, "highest_filled_level_eV": -5.97, "orbital_gap_eV": 4.95, "zero_point_energy_kJ_per_mol": 494.4, "entropy_at_298_K_J_per_mol_K": 476, "strongest_harmonic_infrared_bands_[cm⁻¹,km/mol]": [[512, 40], [732, 142], [1049, 55], [1243, 40], [1664, 40]], "atoms_Å": "In 0.000 0.000 0.000; C 1.939 -0.792 -0.520; H 2.385 -0.255 -1.357; H 2.611 -0.726 0.338; H 1.840 -1.846 -0.787; C -0.917 1.756 -0.858; H -0.340 2.144 -1.696; H -1.004 2.537 -0.100; H -1.923 1.509 -1.202; C -3.128 -1.754 -0.195; C -3.738 -2.574 -1.129; C -3.156 -3.780 -1.494; C -1.955 -4.154 -0.908; C -1.345 -3.334 0.026; C -1.919 -2.116 0.410; C -1.232 -1.208 1.362; H -3.596 -0.816 0.083; H -4.678 -2.270 -1.574; H -3.633 -4.420 -2.225; H -1.490 -5.094 -1.179; H -0.408 -3.641 0.480; H -1.932 -0.575 1.906; H -0.602 -1.749 2.066"}}, {"species": "InMe2", "name": "dimethylindium", "formula": "C2H6In", "spin": "doublet", "⟨S²⟩_in_ωB97M-V": 0.754, "starts_relaxed": {"by the learned potential": 16, "by DFT, until clearly higher": 1}, "in_PBE0-D3(BJ)": {"bonds_to_the_centre": [{"ligand": "Me", "count": 2, "distances_Å": {"In–C": 2.196}, "bond_order": 0.87, "relaxed_force_constant_N_per_m": 154, "ligand's_intrinsic_charge_e": -0.31}], "angles_degrees": {"C–In–C": [118]}, "centre's_charge_e": {"intrinsic": 0.63, "Bader": 0.77}, "centre's_intrinsic_spin_population": 0.71, "dipole_moment_D": 0.25, "highest_filled_level_eV": -4.88, "orbital_gap_eV": 2.68, "zero_point_energy_kJ_per_mol": 181.3, "entropy_at_298_K_J_per_mol_K": 340, "strongest_harmonic_infrared_bands_[cm⁻¹,km/mol]": [[467, 48], [718, 47], [3043, 39], [3134, 24], [3164, 14]], "atoms_Å": "In 0.000 0.000 0.000; C 1.225 0.946 -1.559; H 1.843 1.720 -1.097; H 1.878 0.186 -1.992; H 0.613 1.384 -2.345; C 0.968 -0.555 1.892; H 0.259 -0.539 2.718; H 1.372 -1.564 1.794; H 1.788 0.138 2.093"}}, {"species": "CH2Ph", "name": "benzyl radical", "formula": "C7H7", "smiles": "[CH2]c1ccccc1", "spin": "doublet", "⟨S²⟩_in_ωB97M-V": 0.791}], "run_times": ["search over shapes, conformers and spins, with the learned potential OrbMol-v2, 3 runs (9 to 23 atoms): 23 to 126 s each on 4 vCPUs (AMD EPYC).", "PBE0-D3(BJ) relaxations and vibrations, in the DFT code (23 atoms): 747 s on 8 vCPUs (AMD EPYC).", "single points in four functionals, with PBE0's charges and bond orders, in the DFT code (23 atoms): 214 s on 8 vCPUs (AMD EPYC).", "PBE0-D3(BJ) relaxations and vibrations, in the DFT code, 2 runs (9 to 14 atoms): 76 to 91 s each on 4 vCPUs (AMD EPYC).", "single points in four functionals, with PBE0's charges and bond orders, in the DFT code, 2 runs (9 to 14 atoms): 70 to 86 s each on 4 vCPUs (AMD EPYC).", "PBE0 single points without and with spin–orbit coupling, in the DFT code (23 atoms): 22 s on 8 vCPUs (AMD EPYC).", "CCSD(T) in a triple-zeta basis, and MP2 in a quadruple-zeta one, in the DFT code (23 atoms): 32 s on one H200.", "PBE0 single points without and with spin–orbit coupling, in the DFT code, 2 runs (9 to 14 atoms): 22 to 39 s each on 4 vCPUs (AMD EPYC).", "CCSD(T) in a triple-zeta basis, and MP2 in a quadruple-zeta one, in the DFT code (9 atoms): 49 s on 8 vCPUs (AMD EPYC).", "CCSD(T) in a triple-zeta basis, and MP2 in a quadruple-zeta one, in the DFT code (14 atoms): 287 s on 16 vCPUs (AMD EPYC).", "PBE0-D3(BJ) single points of the two unrelaxed fragments, in the DFT code (9 atoms): 9 s on 8 vCPUs (AMD EPYC)."]}